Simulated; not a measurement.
{"formula": "TcClF3", "space_group": "Cmmm", "property": "orbital make-up of the electronic states", "method": {"name": "r²SCAN+rVV10, with Löwdin's projections of the states", "program": "our DFT code", "known_error": "In our tests on 61 crystals, our DFT code and VASP agreed within 0.05 eV on a centre and 1 point on a share nine times in ten, but another choice of orbitals often changes a share by 10 to 60% of itself, and typically moves a centre by 0.1 eV, or by 0.3 for an early metal's d and 0.7 for a metal's p."}, "notes": ["Our DFT code projects the states on free atoms' orbitals, made orthogonal by Löwdin's method, and our own script averages over energy, so counts and shares are approximate.", "A shell's centre is the mean energy of the middle 80% of its filled states, over all its element's atoms, and its marks are the means around their 10% and 90% points. Its count includes its share of the bonds, so a formally empty shell has one too.", "What a shell has below the lowest energy that is counted, as in the 2s bands of N, O and F, is left out, so its count can be short.", "Energies are from the valence-band top, and states are counted down to −12 eV. A shell may have gaps between its marks, so its centre is a mean and needn't be a level. Weight in a distant band can pull a mark far out, and the centre too.", "The shares of the highest filled and the lowest empty state are means over any states that are degenerate with them. Those within 0.3 eV can differ, since a flatter band nearby can outweigh that state.", "The rest of the states lies in shells that aren't named, such as most elements' outer s, or in no orbital, as between the atoms. Most metals' empty p shells aren't projected on, so their neighbours' counts and shares take in part of that weight.", "The remaining notes are on the crystal's structure and ground state.", "Without a U, the gap in r²SCAN+rVV10 of a compound with moments on an open d shell can be several times too narrow.", "r²SCAN+rVV10 can choose the wrong magnetic order, or give one to a crystal that really has none."], "structure": {"cell": {"a": 7.287, "b": 7.357, "c": 6.018}, "sites": [["Tc", "4k", 0, 0, 0.2331], ["Cl", "4g", 0.2506, 0, 0], ["F", "4h", 0.1702, 0, 0.5], ["F", "8n", 0, 0.2561, 0.2504]], "relaxed_in": "r²SCAN+rVV10", "starting_structure": "a calculated one from the Alexandria database"}, "values": {"filled_shells": {"Tc 4d": {"electrons_per_atom": 4.8, "centre_eV": -3.68, "lower_mark_eV": -6.7, "upper_mark_eV": -0.2}, "Cl 3p": {"electrons_per_atom": 5.0, "centre_eV": -3.96, "lower_mark_eV": -5.9, "upper_mark_eV": -2.0}, "F 2p": {"electrons_per_atom": 5.5, "centre_eV": -4.09, "lower_mark_eV": -6.4, "upper_mark_eV": -2.2}}, "shares_within_0.3_eV_of_the_valence_band_top_percent": {"Tc 4d": 56, "F 2p": 33, "Cl 3p": 10, "the rest": 1}, "shares_within_0.3_eV_of_the_conduction_band_bottom_percent": {"Tc 4d": 74, "Cl 3p": 17, "F 2p": 6, "the rest": 2}, "shares_of_the_highest_filled_state_percent": {"Tc 4d": 53, "F 2p": 33, "Cl 3p": 14, "the rest": 1}, "shares_of_the_lowest_empty_state_percent": {"Tc 4d": 71, "Cl 3p": 15, "F 2p": 8, "the rest": 6}}, "ground_state": {"method": "r²SCAN+rVV10", "program": "our DFT code", "energy_above_hull_meV_per_atom": 96, "magnetic_order": "antiferromagnetic"}, "notes_on_the_results": {"notes": ["The remaining notes are on the crystal's structure and ground state.", "The crystal's relaxation began in space group C2/m with 10 atoms in the primitive cell, and ended within 0.03 Å of the higher symmetry of space group Cmmm."]}, "run_times": {"this_property": ["Our DFT code, r²SCAN+rVV10 single point with density of states (10 atoms, 100 k-points, 1,089-point k-mesh for the density of states, spin-polarised): 59 s on 16 vCPUs (Intel Xeon)."]}}